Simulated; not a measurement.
{"material": "amorphous La₂O₃", "defect": "interstitial Mg", "method": "These results are calculated by density functional theory, in the hybrid HSE06 unless a key names another functional. The film is modelled by 6 periodic cells, with no surface, which were chosen from 9 for a low energy and a wide gap. First the learned potential PET-MAD-S 1.6 quenched them from the melt at about 400 K/ps, with springs to keep hot anions from pairing. r²SCAN then aged each by keeping whichever of over 100 local disturbances lowered it, and r²SCAN+rVV10 relaxed it to zero stress. Plain r²SCAN then relaxed its atoms once more. Each site is a random hollow of a cell. The film only relaxes about the defect, and isn't melted or annealed with it, so an impurity that was there during growth may be bonded otherwise. The search can move the defect by a bond or more, and to another place at each charge. Our plane-wave PAW DFT code relaxed each charge at fixed volume and spin, first in r²SCAN (500 eV) from distorted starts and from the neighbouring charges' structures, and then in HSE06 (450 eV) from the best of those, at Γ. Spin–orbit coupling and zero-point motion are left out. Charged cells have Kumagai and Oba's correction, and vertical levels that of Gake et al., both in our own code, with the film's dielectric constants from perturbation theory in r²SCAN, at Γ in one to three of its cells.", "known_error": "In our tests, mostly on vacancies, H and main-group guests in oxides and nitrides, a site's thermodynamic level in HSE06 moved by 0.05 eV in VASP at the same structures (root mean square), by 0.2 in a cell four times as large, and by 0.2 with 60% more starts, which moved a mean of six sites by 0.1. Most hardly moved, and a few by 1 eV or more. Those starts moved HSE06's vertical levels by 0.4 eV, and formation energies in both HSE06 and r²SCAN by 0.2, apart from two sites in Si₃N₄. Where we compared them, HSE06's gaps of such cells lay from about 1.5 eV under measured ones (SiO₂ and AlN) to about 1 over (Nb₂O₅), so whether a level near an edge is in a real film's gap isn't settled.", "check_against_measurements": "In HSE06, eleven vertical levels in amorphous oxides were 0.9 eV from measured absorption, photoemission and detrapping energies (root mean square), which misses our bar of 0.6, though an absorption also has the attraction that these leave out. The error in a change was 1.2 eV, against 2.1 for predicting none. HSE06's thermodynamic levels in two silicate glasses failed against redox potentials in melts: under 80% of pairs were in order, and changes were worse than predicting none. A melt compensates each charge and these cells don't, and the errors follow the defect's charge, by about 1 eV for each unit.", "definitions": "A level is the Fermi level at which two relaxed charges are equal in energy, whatever barrier lies between them. A vertical level keeps the atoms of its first charge, and has no attraction between electron and hole. Each method's edges are its own highest filled and lowest empty levels of the same cell with nothing added. They can be tail states, and they and the film's own traps can lie on the miscoordinated atoms that a fast quench leaves. U is the level at which a charge gains an electron less that at which it loses one. It is given only at sites where every carrier is on or beside the defect, and the spin on the Mg changes in both steps with no bond between anions made or broken, so its mean needn't be the difference of the mean levels. A carrier counts as spread if under about half of it lies in a sphere of 15 atoms' volume. So small a cell can't hold a shallow, hydrogen-like state. A state with no unpaired electron is spin-restricted. Each method has its own state of each charge, which is the lowest that it found, except that one with a spread carrier has to be 0.7 eV lower to count, and one with a carrier trapped elsewhere 0.5 eV. Charges that weren't tried can be lower, as the film itself can trap further carriers. A bond is any contact within 0.45 Å of the covalent radii's sum that no third atom bridges at over 80°. Formation energies have the Fermi level at the method's own valence edge, and exchange atoms with hcp Mg. They leave out what the glass itself gained, where undoing the defect shows a gain. If the Mg held all the change, its formal valence would be the charge. An atom's spin or share is that in its Voronoi cell.", "charges_tried": ["+2", "+1", "0"], "site": "2 of 6", "caution": "Some of these results are doubtful; see the notes after them.", "place_angstrom": [3.11, 2.87, 4.53], "the_host_cells_atoms_by_number_of_bonds_in_r2scan": {"La": {"5": 3, "6": 22, "7": 17}, "O": {"3": 2, "4": 45, "5": 16}}, "structure_before_relaxing_made_from_the_r2scan_host": {"lattice_angstrom": [[12.335, 0.01, 0.877], [-0.002, 11.913, -0.196], [0.878, -0.191, 12.396]], "positions_angstrom": {"La1": [11.72, 5.11, 2.46], "La2": [-0.55, 11.29, 6.89], "La3": [0.9, 1.71, 1.1], "La4": [11.91, 8.24, 10.0], "La5": [2.47, 1.95, 6.88], "La6": [9.35, 4.81, 5.57], "La7": [5.28, 7.83, 4.28], "La8": [2.35, 6.82, 10.93], "La9": [1.89, 8.21, 2.51], "La10": [5.73, 7.85, 12.79], "La11": [8.53, 6.84, 8.87], "La12": [2.26, 8.27, 6.53], "La13": [7.99, 1.18, 5.45], "La14": [11.58, 1.24, 11.37], "La15": [8.39, 9.95, 6.96], "La16": [6.01, 4.24, 5.28], "La17": [12.45, 4.73, 8.74], "La18": [10.78, 10.87, 4.15], "La19": [6.68, 4.96, 1.93], "La20": [8.9, 7.6, 3.57], "La21": [12.09, 2.6, 5.4], "La22": [7.6, 1.67, 12.26], "La23": [9.28, 2.29, 2.24], "La24": [8.81, 10.61, 10.52], "La25": [4.78, 1.64, 3.23], "La26": [5.71, 0.94, 9.25], "La27": [4.99, 11.0, 5.89], "La28": [4.18, 5.23, 8.03], "La29": [11.47, 10.15, 0.89], "La30": [1.86, 11.37, 3.78], "La31": [7.36, 10.86, 2.18], "La32": [6.46, 4.61, 10.71], "La33": [4.02, 11.33, 0.02], "La34": [5.31, 8.68, 8.92], "La35": [8.42, 8.11, 0.33], "La36": [2.36, 10.85, 9.66], "La37": [3.16, 4.82, 1.18], "La38": [2.68, 2.66, 10.33], "La39": [10.42, 4.86, 11.69], "La40": [9.26, 2.66, 8.71], "La41": [11.43, 7.8, 6.16], "La42": [2.6, 4.99, 4.57], "O43": [13.7, 0.99, 9.83], "O44": [10.68, 9.62, 11.58], "O45": [9.04, 0.3, 3.48], "O46": [5.75, 0.48, 1.49], "O47": [4.12, 3.51, 6.28], "O48": [9.9, 0.02, 6.37], "O49": [3.83, 12.54, 10.68], "O50": [4.22, 10.81, 8.15], "O51": [10.41, 9.34, 8.23], "O52": [6.82, 8.51, 2.63], "O53": [7.16, 2.91, 3.63], "O54": [9.44, 6.22, 1.58], "O55": [1.07, 9.84, 7.94], "O56": [4.53, 5.93, 11.65], "O57": [6.68, -0.18, 10.95], "O58": [13.6, 3.72, 6.82], "O59": [6.92, 11.98, 7.09], "O60": [12.28, 0.83, 3.84], "O61": [8.77, 4.7, 9.81], "O62": [4.46, 9.42, 14.0], "O63": [2.85, 0.79, 2.04], "O64": [1.49, 7.08, 4.57], "O65": [8.97, 3.46, 13.06], "O66": [13.6, 8.9, 11.7], "O67": [9.36, 6.72, 6.78], "O68": [0.82, 0.82, 5.74], "O69": [2.44, 3.52, 12.39], "O70": [7.61, 9.08, 9.07], "O71": [3.99, 6.8, 2.36], "O72": [4.2, 6.32, 5.82], "O73": [7.81, 3.28, 6.62], "O74": [9.55, 9.46, 2.18], "O75": [2.21, 4.11, 8.59], "O76": [9.97, 7.04, 10.69], "O77": [10.15, 0.45, 9.63], "O78": [0.04, 12.14, -0.8], "O79": [4.74, 3.26, 9.47], "O80": [6.17, 6.3, 8.95], "O81": [8.75, 0.69, 0.34], "O82": [6.63, 6.41, 0.06], "O83": [4.5, 4.07, 3.35], "O84": [7.11, 6.02, 4.21], "O85": [11.06, 3.02, 0.91], "O86": [7.36, 2.37, 10.06], "O87": [0.24, 6.95, 7.19], "O88": [5.2, 3.7, 0.49], "O89": [6.73, 9.67, 0.01], "O90": [1.15, 6.62, 0.94], "O91": [3.41, 9.48, 4.81], "O92": [10.41, 3.51, 3.92], "O93": [3.61, 9.33, -1.38], "O94": [6.29, -0.03, 4.3], "O95": [11.18, 3.22, 10.17], "O96": [3.25, 7.37, 8.6], "O97": [12.62, 5.98, 11.01], "O98": [12.51, -1.95, 6.03], "O99": [9.59, 9.13, 5.15], "O100": [1.11, 3.88, 2.87], "O101": [6.24, 9.04, 6.2], "O102": [10.73, 3.74, 7.1], "O103": [12.7, 9.93, 2.89], "O104": [10.87, 6.38, 4.28], "O105": [3.54, 0.73, 5.07], "Mg106": [3.11, 2.87, 4.53]}}, "gap_in_hse06_ev": 4.82, "gap_in_r2scan_ev": 3.8, "levels": [{"charges": "+2/+1", "above_valence_edge_in_hse06_ev": 3.57, "below_conduction_edge_in_hse06_ev": 1.25, "above_valence_edge_in_r2scan_ev": 2.96}, {"charges": "+1/0", "above_valence_edge_in_hse06_ev": 3.94, "below_conduction_edge_in_hse06_ev": 0.88, "above_valence_edge_in_r2scan_ev": 3.31}], "vertical_levels": [{"from_charge": "0", "to_charge": "+1", "above_valence_edge_in_hse06_ev": 3.09, "below_conduction_edge_in_hse06_ev": 1.74}], "u_by_charge_in_hse06_ev": {"+1": 0.37}, "gained_by_the_glass_itself_in_r2scan_ev": 0.98, "states_in_hse06": [{"charge": "+2", "unpaired_electrons": 0, "lowest_of_the_charges_tried_at_fermi_levels": "below 3.57 eV", "correction_included_in_hse06_ev": 0.28, "bonds_of_the_added_Mg": "O at 1.98, O at 1.98, O at 2.04, O at 2.15 Å", "unpaired_electrons_tried_in_either_method": [0], "starts": {"HSE06": 1, "r²SCAN": 8}, "largest_force_ev_per_angstrom": 0.03, "relaxed_positions_of_atoms_that_moved_over_0.15_angstrom": {"La1": [12.11, 4.81, 2.44], "La2": [-0.49, 11.18, 7.05], "La3": [1.45, -0.48, 1.1], "La4": [11.51, 7.96, 10.09], "La5": [2.47, 1.62, 7.62], "La6": [10.0, 4.63, 5.42], "La7": [5.09, 8.32, 4.0], "La8": [2.03, 6.59, 10.99], "La9": [1.08, 8.15, 2.91], "La10": [4.74, 8.36, 12.91], "La11": [8.74, 5.88, 8.71], "La12": [2.44, 8.09, 6.87], "La13": [7.87, 1.71, 5.21], "La14": [12.14, 1.46, 11.27], "La15": [8.31, 10.37, 6.28], "La16": [6.65, 5.32, 5.95], "La17": [12.65, 4.64, 8.96], "La18": [11.07, 11.22, 4.34], "La19": [6.79, 4.96, 2.3], "La21": [12.87, 2.55, 5.38], "La22": [8.56, 1.4, 11.57], "La23": [9.5, 2.27, 2.25], "La24": [8.57, 10.08, 9.65], "La25": [4.77, 1.95, 1.78], "La26": [6.33, 2.08, 8.55], "La27": [4.97, 10.94, 7.01], "La28": [3.99, 4.89, 8.08], "La29": [10.49, 10.36, 0.61], "La30": [2.28, 11.22, 4.45], "La31": [7.06, 11.02, 2.48], "La32": [6.37, 4.86, 11.06], "La33": [4.54, 11.58, -1.34], "La34": [5.73, 8.0, 9.22], "La35": [7.35, 8.01, 0.14], "La36": [2.06, 10.31, 9.77], "La37": [3.23, 5.32, 1.41], "La38": [3.29, 2.62, 11.2], "La39": [10.36, 4.71, 12.04], "La40": [9.86, 2.22, 8.29], "La41": [11.18, 7.89, 6.45], "La42": [2.83, 5.28, 4.73], "O43": [13.38, 0.19, 9.69], "O44": [9.94, 9.16, 11.36], "O45": [9.02, 0.32, 3.65], "O46": [6.11, 0.48, 0.62], "O47": [5.31, 3.37, 6.56], "O48": [9.96, 0.35, 6.58], "O49": [4.3, 12.45, 8.87], "O50": [3.84, 9.31, 8.44], "O51": [10.12, 9.49, 7.95], "O52": [5.68, 9.17, 1.86], "O53": [8.12, 3.89, 4.07], "O54": [8.56, 6.31, 1.52], "O55": [0.68, 9.23, 7.92], "O56": [4.48, 6.62, 10.85], "O57": [7.24, 0.26, 10.04], "O58": [14.45, 3.79, 7.35], "O59": [6.89, 12.42, 6.66], "O60": [13.18, 0.6, 4.05], "O61": [8.58, 5.82, 11.13], "O62": [3.46, 9.68, 14.77], "O63": [3.14, 1.06, 0.32], "O64": [1.14, 7.02, 5.15], "O65": [8.72, 3.13, 13.29], "O66": [13.03, 8.72, 11.69], "O67": [8.82, 6.45, 6.27], "O68": [0.91, 0.79, 6.04], "O69": [2.41, 4.41, 12.29], "O70": [6.77, 9.76, 7.92], "O71": [3.32, 6.99, 3.1], "O72": [4.36, 6.43, 6.17], "O73": [8.36, 3.46, 6.92], "O74": [8.64, 9.35, 1.82], "O75": [1.72, 2.99, 9.43], "O76": [8.08, 7.83, 9.46], "O77": [10.38, 0.43, 9.82], "O78": [0.06, 11.88, -0.93], "O79": [4.81, 3.5, 9.74], "O80": [6.31, 5.76, 8.4], "O81": [9.53, 0.71, 0.48], "O82": [5.44, 6.36, 0.75], "O83": [4.48, 3.8, 3.46], "O84": [6.78, 6.65, 3.97], "O85": [10.93, 3.42, 0.88], "O86": [7.9, 3.1, 9.96], "O87": [-1.26, 6.39, 7.45], "O88": [4.45, 3.64, 0.24], "O89": [5.54, 9.43, -1.16], "O90": [1.6, 7.13, 0.91], "O91": [3.66, 9.6, 5.49], "O92": [11.11, 3.19, 3.87], "O93": [2.72, 10.17, -0.73], "O94": [6.04, 1.28, 3.74], "O95": [10.97, 3.33, 10.09], "O96": [2.17, 6.27, 8.51], "O97": [12.16, 5.93, 11.16], "O98": [12.63, -2.0, 5.92], "O99": [9.9, 9.24, 4.97], "O100": [1.5, 4.31, 2.99], "O101": [6.8, 9.92, 4.54], "O102": [11.38, 3.49, 7.0], "O103": [11.88, 10.07, 2.51], "O104": [11.02, 6.46, 3.98], "O105": [3.76, 0.79, 5.76], "Mg106": [4.78, 2.3, 4.98]}}, {"charge": "+1", "unpaired_electrons": 1, "carriers": "on or beside the defect", "lowest_of_the_charges_tried_at_fermi_levels": "above 3.57 eV and below 3.94 eV", "correction_included_in_hse06_ev": 0.11, "bonds_of_the_added_Mg": "O at 1.92, O at 1.97, O at 1.98 Å", "atoms_with_most_spin": [{"atom": "Mg106", "spin": 0.29}, {"atom": "La25", "spin": 0.16, "from_the_added_atom_angstrom": 3.3, "bonds": "O at 2.36, O at 2.37, O at 2.38, O at 2.42, O at 2.46 Å"}, {"atom": "La21", "spin": 0.11, "from_the_added_atom_angstrom": 4.1, "bonds": "O at 2.33, O at 2.40, O at 2.42, O at 2.44, O at 2.55, O at 2.85 Å"}], "unpaired_electrons_tried_in_either_method": [1], "starts": {"HSE06": 1, "r²SCAN": 16}, "largest_force_ev_per_angstrom": 0.046, "relaxed_positions_of_atoms_that_moved_over_0.15_angstrom": {"La1": [12.2, 4.83, 2.43], "La2": [-0.52, 11.12, 7.08], "La3": [1.38, -0.45, 1.19], "La4": [11.51, 7.95, 10.1], "La5": [2.42, 1.52, 7.74], "La6": [10.08, 4.6, 5.47], "La7": [5.11, 8.26, 4.07], "La8": [2.02, 6.56, 11.01], "La9": [1.04, 8.12, 2.93], "La10": [4.74, 8.43, 13.03], "La11": [8.75, 5.92, 8.72], "La12": [2.42, 7.98, 6.89], "La13": [7.7, 1.79, 5.28], "La14": [12.1, 1.42, 11.32], "La15": [8.29, 10.34, 6.33], "La16": [6.73, 5.31, 5.94], "La17": [12.67, 4.58, 8.97], "La18": [11.0, 11.21, 4.39], "La19": [6.84, 4.98, 2.29], "La20": [9.02, 7.68, 3.45], "La21": [12.96, 2.5, 5.37], "La22": [8.52, 1.36, 11.69], "La23": [9.55, 2.28, 2.33], "La24": [8.54, 10.06, 9.7], "La25": [4.64, 2.05, 1.9], "La26": [6.26, 1.89, 8.66], "La27": [4.97, 10.75, 7.09], "La28": [4.02, 4.79, 7.93], "La29": [10.46, 10.33, 0.64], "La30": [2.27, 11.18, 4.51], "La31": [7.0, 11.03, 2.55], "La32": [6.43, 4.74, 11.0], "La33": [4.5, 11.6, -1.18], "La34": [5.69, 7.94, 9.4], "La35": [7.36, 7.95, 0.09], "La36": [2.06, 10.26, 9.83], "La37": [3.32, 5.41, 1.24], "La38": [3.29, 2.59, 11.2], "La39": [10.44, 4.69, 12.07], "La40": [9.85, 2.18, 8.33], "La41": [11.18, 7.85, 6.44], "La42": [2.92, 5.22, 4.57], "O43": [13.33, 0.11, 9.75], "O44": [9.95, 9.14, 11.38], "O45": [8.92, 0.39, 3.78], "O46": [6.04, 0.53, 0.76], "O47": [5.44, 3.23, 6.43], "O48": [10.01, 0.24, 6.72], "O49": [4.26, 12.36, 9.08], "O50": [3.82, 9.18, 8.51], "O51": [10.11, 9.39, 8.04], "O52": [5.65, 9.18, 1.96], "O53": [8.19, 3.87, 4.09], "O54": [8.67, 6.37, 1.46], "O55": [0.7, 9.16, 7.94], "O56": [4.45, 6.67, 11.13], "O57": [7.2, 0.18, 10.16], "O58": [14.59, 3.75, 7.36], "O59": [6.91, 12.34, 6.76], "O60": [12.99, 0.53, 4.13], "O61": [8.64, 5.67, 11.11], "O62": [3.4, 9.71, 14.8], "O63": [3.05, 1.09, 0.42], "O64": [1.2, 6.94, 5.13], "O65": [8.8, 3.13, 13.32], "O66": [13.02, 8.69, 11.71], "O67": [8.84, 6.43, 6.32], "O68": [0.95, 0.74, 6.1], "O69": [2.42, 4.39, 12.21], "O70": [6.82, 9.61, 8.0], "O71": [3.31, 7.08, 2.97], "O72": [4.43, 6.35, 6.05], "O73": [8.43, 3.5, 6.95], "O74": [8.6, 9.4, 1.86], "O75": [1.61, 2.9, 9.47], "O76": [8.03, 7.78, 9.74], "O77": [10.33, 0.39, 9.89], "O78": [0.03, 11.84, -0.88], "O79": [4.76, 3.45, 9.64], "O80": [6.31, 5.76, 8.43], "O81": [9.49, 0.68, 0.58], "O82": [5.58, 6.32, 0.7], "O83": [4.63, 4.25, 3.0], "O84": [6.89, 6.67, 3.99], "O85": [10.99, 3.37, 0.91], "O86": [7.83, 2.97, 10.0], "O87": [-1.24, 6.35, 7.45], "O88": [4.4, 3.59, 0.09], "O89": [5.49, 9.44, -1.04], "O90": [1.27, 6.97, 0.99], "O91": [3.63, 9.49, 5.54], "O92": [11.17, 3.21, 3.91], "O93": [2.67, 10.17, -0.64], "O94": [5.9, 1.3, 3.83], "O95": [10.95, 3.3, 10.1], "O96": [2.27, 6.17, 8.52], "O97": [12.19, 5.9, 11.1], "O99": [9.85, 9.21, 5.02], "O100": [1.58, 4.26, 2.92], "O101": [6.68, 9.97, 4.66], "O102": [11.45, 3.43, 7.04], "O103": [11.81, 10.04, 2.55], "O104": [11.06, 6.49, 4.08], "O105": [3.8, 0.49, 6.13], "Mg106": [4.61, 1.95, 5.17]}}, {"charge": "0", "unpaired_electrons": 0, "carriers": "on or beside the defect", "lowest_of_the_charges_tried_at_fermi_levels": "above 3.94 eV", "bonds_of_the_added_Mg": "O at 1.98, O at 2.05, O at 2.05, La at 3.50, La at 3.84 Å", "unpaired_electrons_tried_in_either_method": [0, 2], "starts": {"HSE06": 1, "r²SCAN": 30}, "largest_force_ev_per_angstrom": 0.018, "relaxed_positions_of_atoms_that_moved_over_0.15_angstrom": {"La1": [12.15, 4.86, 2.4], "La2": [-0.53, 11.14, 7.08], "La3": [1.33, -0.45, 1.21], "La4": [11.5, 7.98, 10.11], "La5": [2.38, 1.56, 7.76], "La6": [10.07, 4.59, 5.47], "La7": [5.07, 8.23, 4.05], "La8": [2.01, 6.59, 11.0], "La9": [1.04, 8.1, 2.98], "La10": [4.67, 8.42, 13.04], "La11": [8.73, 5.95, 8.73], "La12": [2.38, 7.99, 6.87], "La13": [7.5, 1.88, 5.3], "La14": [12.05, 1.44, 11.33], "La15": [8.32, 10.4, 6.36], "La16": [6.72, 5.36, 5.95], "La17": [12.63, 4.59, 8.97], "La18": [10.94, 11.22, 4.38], "La19": [6.82, 5.01, 2.27], "La20": [9.03, 7.69, 3.43], "La21": [12.96, 2.5, 5.33], "La22": [8.47, 1.38, 11.74], "La23": [9.51, 2.3, 2.37], "La24": [8.53, 10.1, 9.72], "La25": [4.55, 2.09, 1.96], "La26": [6.14, 1.8, 8.75], "La27": [5.03, 10.65, 6.9], "La28": [4.0, 4.85, 7.93], "La29": [10.42, 10.36, 0.64], "La30": [2.25, 11.23, 4.51], "La31": [6.93, 11.08, 2.6], "La32": [6.37, 4.76, 10.98], "La33": [4.46, 11.61, -1.08], "La34": [5.68, 8.0, 9.41], "La35": [7.31, 7.98, 0.07], "La36": [2.06, 10.31, 9.83], "La37": [3.27, 5.42, 1.23], "La38": [3.25, 2.57, 11.21], "La39": [10.4, 4.7, 12.07], "La40": [9.78, 2.19, 8.32], "La41": [11.13, 7.85, 6.45], "La42": [2.95, 5.12, 4.58], "O43": [13.29, 0.13, 9.76], "O44": [9.93, 9.16, 11.39], "O45": [8.82, 0.43, 3.86], "O46": [6.01, 0.53, 0.83], "O47": [5.41, 3.27, 6.33], "O48": [10.05, 0.24, 6.76], "O49": [4.16, 12.51, 9.39], "O50": [3.84, 9.24, 8.46], "O51": [10.1, 9.42, 8.05], "O52": [5.59, 9.21, 1.98], "O53": [8.18, 3.88, 4.07], "O54": [8.66, 6.4, 1.44], "O55": [0.69, 9.19, 7.94], "O56": [4.44, 6.68, 11.07], "O57": [7.14, 0.16, 10.23], "O58": [14.53, 3.84, 7.51], "O59": [6.97, 12.38, 6.85], "O60": [12.88, 0.55, 4.13], "O61": [8.59, 5.65, 11.1], "O62": [3.34, 9.72, 14.82], "O63": [2.99, 1.11, 0.47], "O64": [1.13, 6.94, 5.17], "O65": [8.78, 3.15, 13.33], "O66": [13.0, 8.73, 11.7], "O67": [8.87, 6.47, 6.32], "O68": [0.95, 0.76, 6.1], "O69": [2.36, 4.44, 12.2], "O70": [6.86, 9.63, 8.01], "O71": [3.28, 7.06, 3.02], "O72": [4.42, 6.38, 6.02], "O73": [8.42, 3.59, 6.95], "O74": [8.55, 9.44, 1.88], "O75": [1.52, 2.89, 9.52], "O76": [8.03, 7.81, 9.77], "O77": [10.26, 0.4, 9.91], "O78": [-0.01, 11.86, -0.88], "O79": [4.7, 3.51, 9.63], "O80": [6.3, 5.82, 8.41], "O81": [9.44, 0.69, 0.61], "O82": [5.54, 6.36, 0.7], "O83": [4.64, 4.31, 2.96], "O84": [6.9, 6.69, 3.99], "O85": [10.93, 3.38, 0.9], "O86": [7.73, 2.93, 10.0], "O87": [-1.26, 6.38, 7.47], "O88": [4.34, 3.6, 0.08], "O89": [5.45, 9.43, -1.0], "O90": [1.36, 7.09, 0.96], "O91": [3.57, 9.47, 5.47], "O92": [11.16, 3.26, 3.87], "O93": [2.62, 10.17, -0.63], "O94": [5.81, 1.26, 3.84], "O95": [10.88, 3.32, 10.09], "O96": [2.25, 6.23, 8.54], "O97": [12.16, 5.93, 11.11], "O99": [9.8, 9.22, 5.02], "O100": [1.55, 4.37, 2.88], "O101": [6.53, 10.03, 4.8], "O102": [11.42, 3.43, 7.05], "O103": [11.74, 10.06, 2.55], "O104": [11.06, 6.52, 4.04], "O105": [3.83, 0.47, 6.29], "Mg106": [4.38, 1.97, 5.12]}}], "notes_on_the_results": {"caution": ["This cell began to crystallise in the search, at one charge or more, by the strength of its Bragg reflections. So its levels and bonds needn't be an amorphous film's, and its searched states are given no formation energy."]}}